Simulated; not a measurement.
{"property": "capture of carriers at a defect's level", "host": "zinc-blende GaAs", "formula": "GaAs", "space_group": "F-43m", "defect": "Zn on a site of Ga next to Zn on a site of Ga", "symbol": "Zn_Ga–Zn_Ga", "level": "(-1/-2)", "series": ["Capture at the levels of Zn_Ga–Zn_Ga in zinc-blende GaAs", "Capture at the (-1/-2) level of Zn_Ga in zinc-blende GaAs, alone and with a neighbouring defect"], "method": "Every value is calculated by DFT, and not measured, in our plane-wave PAW DFT code. Each is under its method's name: the screened hybrid HSE06; DD-r²SCAN, which is r²SCAN with a share of 1/ε∞ = 0.086 of unscreened exact exchange; the middle-range hybrid HISS; or plain r²SCAN, whose gap is too narrow. The cell has 216 sites, on r²SCAN's lattice, with one mean-value k-point and smooth cutoffs centred on 300 eV (HSE06 and HISS) and 360 eV (DD-r²SCAN and r²SCAN). The defect's runs and the band edges take large frozen cores for As. Each charge's start came from a search of many sites, shapes and spins in r²SCAN and HSE06, on an earlier build. HSE06 relaxed those starts. To find two states that a downhill path joins, one charge's structure is then given the other charge and relaxed. Each method relaxed both states at those spins, and followed each along the line through the minima, with closed shells kept unpolarised. Lower electronic states were searched for at both minima's structures, and not at the other points. The points take a looser SCF tolerance than the default, which moved a test's energy by under 0.2 meV. Where the carrier leaves its orbital on the defect, the difference of the two curves is extended as a straight line. Levels have Kumagai and Oba's correction (Phys. Rev. B 89, 195205), and count from that method's own band edges. The ions beyond the cell are added, as a second vibration that a point charge displaces, to the relaxation energies, Huang–Rhys factors, light, barriers and cross-sections. Cross-sections follow Alkauskas, Yan and Van de Walle (Phys. Rev. B 90, 075202), on each method's anharmonic curves. All take HSE06's electron–phonon coupling with the bands within 26 meV of the edge, uncorrected for the cell's charge, and a point charge's Sommerfeld factor at HSE06's harmonic mean mass. That analysis is by our own code. There is no spin–orbit coupling, dispersion term, vibrational entropy or narrowing of the gap by vibrations.", "lab_check": {"result": "This kind missed most of the marks that were set before it was compared with measurements. Only its levels passed. The figures are HSE06's, mostly for Si, Ge and GaN, and no gate oxide or silicon nitride was checked.", "levels": "Passed in HSE06 and DD-r²SCAN, and missed in the other two. 55 of 57 were found, and missed by 0.13 eV on average (10% of the gap), and by up to 0.67. DD-r²SCAN's missed by 0.13, HISS's by 0.18 and r²SCAN's by 0.28. Differences within a host missed by 0.14 eV, which is 90% of their mean size, though those over 0.2 eV had the right sign in 93% of pairs. The only three in oxides (Ga₂O₃ and ZnO) were all about 0.4 eV too shallow (34 to 71% of their depth). HSE06's gaps of GaN and AlN are 8% too narrow, and the other hybrids' 5 to 16% too wide. Oxides' gaps may be further off.", "relaxation_energies": "Missed. 20 were too large by 0.17 eV on average (53% of the measured mean), as an offset and not a factor, and the other hybrids' were larger still. In GaN about 0.07 eV of that comes from how the measured ones are defined. Changes within a host were good to 28%, and those over 0.1 eV had the right sign in 96% of pairs. Ten phonon energies were 37% too low, largely as they leave out the ions beyond the cell.", "light": "Missed. All 16 energies were too low, by 0.45 eV on average (17%; DD-r²SCAN's missed by 12% and HISS's by 11%) and by up to 1.3 in ZnO, though changes over 0.2 eV within a host all had the right sign. Ten widths in GaN were within 11% on average, but their order was unreliable.", "cross_sections": "Missed badly. 30 of 44 got a value. The 16 that release under three times their relaxation energy were off by a median factor of 10, and by up to 10⁵. The other 14 were off by a median factor of about 6,000, and by up to 10¹⁰ or more, nearly all too low, as were all 7 at attractive centres.", "barriers": "Missed. The cross-sections' own had a value for only 11, which missed by 0.02 eV on average, or as much as their size. Of the 16 classical barriers on the curves, 8 were under 0.1 eV, and the rest were 0.12 to 2.3 eV. So a high barrier or a small cross-section here doesn't show that the real capture is slow."}, "known_error": "A random sample, of 69 levels of 25 defects, was repeated in HSE06 in a cell about twice as large, at one k-point. In gaps over 2 eV the levels moved by 0.3% of the gap on average, the relaxation energies by 1.5% of their mean and the barriers by 5% of theirs. In narrower gaps those were 1.3%, 7% and 27%, the last mostly in a few cases. Cross-sections typically moved under twofold, but at worst by over 10⁵ (in Ge). By the later, fuller set of those repeats, about one in nine distances between the minima, and one in seven Huang–Rhys factors, moved by 10% or more. Searching 26 crossings in all coordinates changed their barriers by about 20% of their mean, and lowered 5 by over 0.1 eV. In a small cell, VASP's HSE06 repeated 172 sums of the two relaxation energies to 0.3% of their mean in the wider gaps, and to 0.5% in the narrower. In one more it ended in another electronic state, and was 55% higher. A barrier that rests on an extended curve is rough. Searching 61 defects again, with three times the random moves, found a lower state at 7 of their 183 stable charges (4%).", "definitions": "Q is the mass-weighted distance along the straight line from the higher charge's minimum (x = 0) to the lower's (x = 1). A charge's relaxation energy is its energy at the other's structure above its own minimum. Its phonon energy is from the cell's curvature along Q about that minimum, and its Huang–Rhys factor counts the phonons in its relaxation. A barrier on the curves is the least classical energy at which the two states meet, with the carrier at its band's edge. Tunnelling or a crossing off the line can make a real activation energy far lower, and a repulsive centre's field adds to it. Marcus's is (released − λ)²/4λ, for the mean relaxation energy λ, where the two are within twofold. A capture is inverted if it releases more than the final charge's relaxation energy. Light's energies are vertical ones, between the level and that band's edge. They're given where they lie in the gap and both charges keep the carrier on the defect, and don't show that it glows. A width is at half height, for a Gaussian. It takes one vibration along the line for all those in the cell, and so is narrower than they would give wherever soft and stiff ones both take part. A cross-section is for direct capture by many phonons alone, into one final structure, and is the coefficient over √(3kT/m), with the density-of-states mass. It leaves out capture through excited or hydrogen-like states, other vibrations, Auger capture and light, so a real one can be far larger. The carrier is taken to be in its band, though many oxides trap holes by themselves. A host's atom between the sites, with an empty site beside it, has sometimes just swung aside by about 1 Å, with its bonds whole. A small v is a vacancy.", "notes_with_values_in_HSE06_unless_they_name_another_method": ["Some of these results are doubtful; see the notes after them."], "band_gap_eV": {"HSE06": 1.35, "DD-r²SCAN": 1.35, "HISS": 1.72, "r²SCAN": 0.96}, "level_above_valence_band_eV": {"HSE06": 0.27, "HISS": 0.3}, "distance_between_the_minima_u½Å": {"HSE06": 1.0, "HISS": 1.34}, "longest_move_of_an_atom_Å": {"HSE06": 0.04, "HISS": 0.06}, "part_of_each_relaxation_energy_from_ions_beyond_the_cell_eV": 0.01, "states": [{"charge": -1, "net_spin_μB": 1, "structure_in_HSE06": "One Zn lies on a 4-fold site of Ga, with 4 As at 2.44 to 2.47 Å. One Zn lies on a 4-fold site of Ga, with 4 As at 2.44 to 2.46 Å. Those two atoms are 3.96 Å apart.", "relaxation_is_a_rough_one_from_an_extended_curve_in": "HISS", "relaxation_energy_eV": {"HSE06": 0.04, "HISS": 0.06}, "phonon_energy_meV": {"HSE06": 14, "HISS": 14}, "Huang_Rhys_factor": {"HSE06": 2.1, "HISS": 3.4}}, {"charge": -2, "net_spin_μB": 0, "structure_in_HSE06": "One Zn lies on a 4-fold site of Ga, with 4 As at 2.42 to 2.45 Å. One Zn lies on a 4-fold site of Ga, with 4 As at 2.42 to 2.45 Å. Those two atoms are 3.98 Å apart.", "relaxation_energy_eV": {"HSE06": 0.05, "HISS": 0.08}, "phonon_energy_meV": {"HSE06": 17, "HISS": 18}, "Huang_Rhys_factor": {"HSE06": 2.4, "HISS": 4.2}}], "electron_capture": {"reaction": "Zn_Ga–Zn_Ga(-1) + e⁻ → Zn_Ga–Zn_Ga(-2)", "centre": "repulsive", "energy_released_eV": {"HSE06": 1.08, "HISS": 1.42}, "barrier_rests_on_an_extended_curve_in": "HSE06 and HISS", "barrier_on_the_curves_eV": {"HSE06": 1.85, "HISS": 1.86}, "Marcus's_barrier_eV": {"HSE06": "over 2.5", "HISS": "over 2.5"}, "emitted_light_eV": {"HSE06": 1.03, "HISS": 1.34}, "its_width_at_0_K_eV": {"HSE06": 0.08, "HISS": 0.11}, "absorbed_light_that_frees_the_carrier_eV": {"HSE06": 1.12}, "doubts_on_the_cross_section": "In HSE06 the capture releases over three times its relaxation energy, where one vibration gives far too little, and other routes usually take over. The coupling along the line is very weak, as it is where symmetry forbids it, so other vibrations, or a band just past the edge, may carry the capture.", "direct_multiphonon_cross_section_at_300_K_cm²": {"HSE06": "under 1e-24", "HISS": "under 1e-24"}, "in_HSE06": {"coupling_eV_per_u½Å": 0.0005, "coupling_taken_at": "Zn_Ga–Zn_Ga(-1)", "Sommerfeld_factor_at_300_K": 0.24}}, "hole_capture": {"reaction": "Zn_Ga–Zn_Ga(-2) + h⁺ → Zn_Ga–Zn_Ga(-1)", "centre": "attractive", "energy_released_eV": {"HSE06": 0.27, "HISS": 0.3}, "barrier_rests_on_an_extended_curve_in": "HSE06 and HISS", "barrier_on_the_curves_eV": {"HSE06": 0.41, "HISS": 0.32}, "Marcus's_barrier_eV": {"HSE06": 0.28, "HISS": 0.19}, "emitted_light_eV": {"HSE06": 0.23}, "its_width_at_0_K_eV": {"HSE06": 0.07}, "absorbed_light_that_frees_the_carrier_eV": {"HSE06": 0.32, "HISS": 0.38}, "no_cross_section": "No usable electron–phonon coupling was obtained."}, "agreement_between_methods": {"the_level_lies": {"in the gap's lower half": "HSE06 and HISS"}, "the_lower_barrier_on_the_curves_is": {"the hole's": "HSE06 and HISS"}, "the_electron's_capture_is": {"inverted": "HSE06 and HISS"}, "the_hole's_capture_is": {"inverted": "HSE06 and HISS"}, "range_of_λ_among_the_hybrids_as_percent_of_its_mean": 44}, "atoms_in_HSE06": {"orbital_that_takes_the_carrier": "By Löwdin's projections at x = 0.5 and one k-point, which can make like atoms differ, it has 12% on As5 (mostly p), 6% on As7 (mostly p) and 5% on As6 (mostly p), and 32% on the half of the atoms that is furthest from the defect.", "bonds_and_near_distances_that_change_most_Å_from_-1_to_-2": ["As5–Zn2 2.456 → 2.418", "As5–Zn1 2.449 → 2.419", "As7–Zn1 2.467 → 2.445", "As6–Ga1 2.444 → 2.423", "Ga2–As7 2.443 → 2.423", "As6–Zn2 2.461 → 2.445"], "columns": "atom | place at x = 0, in Å from the defect's middle | move to x = 1, in Å | moments at x = 0 and 1, in μB | Bader charges likewise", "nearest_atoms": ["Zn1 | 0.00 1.40 1.40 | 0.04 0.01 0.01 | 0.03 0.00 | 0.59 0.60", "Zn2 | 0.00 -1.40 -1.40 | 0.04 -0.01 0.00 | 0.03 0.00 | 0.59 0.60", "As1 | -1.40 0.00 2.82 | 0.00 0.01 -0.01 | 0.01 0.00 | -0.80 -0.81", "As2 | -1.40 -2.81 0.01 | 0.00 0.00 -0.01 | 0.01 0.00 | -0.80 -0.81", "As3 | -1.40 2.82 0.00 | 0.00 0.00 0.01 | 0.01 0.00 | -0.80 -0.81", "As4 | -1.40 0.01 -2.82 | 0.00 -0.01 0.00 | 0.01 0.00 | -0.80 -0.81", "As5 | 1.45 0.01 0.00 | -0.03 0.00 0.00 | 0.12 0.00 | -0.76 -0.81", "As6 | 1.44 -2.81 -2.82 | -0.01 -0.02 -0.02 | 0.06 0.00 | -0.78 -0.81", "As7 | 1.43 2.82 2.82 | -0.01 0.02 0.01 | 0.06 0.00 | -0.78 -0.81", "Ga1 | 0.03 -4.23 -4.23 | 0.01 -0.01 -0.01 | 0.01 0.00 | 0.80 0.81", "Ga2 | 0.03 4.23 4.23 | 0.02 0.01 0.01 | 0.01 0.00 | 0.80 0.81"]}, "curves_in_HSE06": {"columns": "x | Q in u½Å | the cell's energy in eV above its own minimum, of Zn_Ga–Zn_Ga(-1) | of Zn_Ga–Zn_Ga(-2). Brackets mark a point that the curve leaves out, as one charge's electrons are changing their state there or before it, and a dash one that wasn't obtained.", "points": ["-10.27 | -10.25 | 2.585 | –", "-7.51 | -7.50 | 1.395 | (2.277)", "-4.96 | -4.95 | 0.605 | 1.154", "-2.40 | -2.39 | 0.140 | 0.386", "0.00 | 0.00 | 0.000 | 0.034", "0.25 | 0.25 | 0.001 | 0.019", "0.50 | 0.50 | 0.006 | 0.009", "0.75 | 0.75 | 0.014 | 0.002", "1.00 | 1.00 | 0.024 | 0.000", "3.02 | 3.01 | (0.204) | 0.141", "5.16 | 5.15 | – | 0.601", "7.34 | 7.33 | – | 1.396", "9.68 | 9.65 | – | 2.589"]}, "host_crystal": {"primitive_cell_Å": ["2.8340 -2.8341 0.0000", "-2.8340 0.0000 -2.8340", "2.8340 2.8341 0.0000"], "supercell_matrix": [[3, 6, 3], [3, 0, 3], [3, 0, -3]], "nearest_image_Å": 17, "means_over_directions_in_r²SCAN": {"optical_permittivity": 11.67, "static_permittivity": 13.6, "mean_longitudinal_optical_phonon_meV": 36}, "masses_of_one_band_and_valley_in_HSE06": {"electron": {"density_of_states": 0.061, "harmonic_mean": 0.061}, "hole": {"density_of_states": 0.58, "harmonic_mean": 0.13}}}, "notes_on_the_results": {"notes_with_values_in_HSE06_unless_they_name_another_method": ["In the search for starts this pair at -1 and -2 lay above its separated parts at every Fermi level, so there it isn't bound, and would last only while they can't move.", "In HSE06 the carrier's orbital reaches across much of the cell, so its values may depend on the cell's size.", "In DD-r²SCAN and r²SCAN a carrier spread over the cell on relaxing, so there are no values.", "In this host bonds that should be equal can come out slightly unequal. "]}, "run_times": ["HSE06 relaxation and search for lower electronic states in our DFT code, 3 runs (216 atoms): 23 to 30 s each on one H100.", "HSE06 in our DFT code: both charges' relaxations, the points of both curves, and the searches for lower electronic states (216 atoms): 236 s on one H100.", "HSE06 relaxation of the perfect supercell, and band edges in the primitive cell, in our DFT code (216 atoms): 13 s on one H200.", "HSE06 electron–phonon couplings with the band edges in our DFT code (216 atoms): 133 s on one H100.", "DD-r²SCAN in our DFT code: both charges' relaxations, the points of both curves, and the searches for lower electronic states (216 atoms): 292 s on one H100.", "DD-r²SCAN relaxation of the perfect supercell, and band edges in the primitive cell, in our DFT code (216 atoms): 17 s on one H100.", "HISS in our DFT code: both charges' relaxations, the points of both curves, and the searches for lower electronic states (216 atoms): 255 s on one H100.", "HISS relaxation of the perfect supercell, and band edges in the primitive cell, in our DFT code (216 atoms): 24 s on one H100.", "r²SCAN in our DFT code: both charges' relaxations, the points of both curves, and the searches for lower electronic states (216 atoms): 1,626 s on 32 vCPUs (AMD EPYC 9755).", "r²SCAN relaxation of the perfect supercell, and band edges in the primitive cell, in our DFT code (216 atoms): 34 s on 32 vCPUs (AMD EPYC)."]}